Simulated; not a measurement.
{"formula": "GeO2", "space_group": "Pna2_1", "property": "orbital make-up of the electronic states", "method": {"name": "r²SCAN, with Löwdin's projections of the states", "program": "our DFT code", "known_error": "In our tests on 61 crystals, our DFT code and VASP agreed within 0.05 eV on a centre and 1 point on a share nine times in ten, but another choice of orbitals often changes a share by 10 to 60% of itself, and typically moves a centre by 0.1 eV, or by 0.3 for an early metal's d and 0.7 for a metal's p."}, "notes": ["Our DFT code projects the states on free atoms' orbitals, made orthogonal by Löwdin's method, and our own script averages over energy, so counts and shares are approximate.", "A shell's centre is the mean energy of the middle 80% of its filled states, over all its element's atoms, and its marks are the means around their 10% and 90% points. Its count includes its share of the bonds, so a formally empty shell has one too.", "What a shell has below the lowest energy that is counted, as in the 2s bands of N, O and F, is left out, so its count can be short.", "Energies are from the valence-band top, and states are counted down to −12 eV, or −17 for Ge 4s. A shell may have gaps between its marks, so its centre is a mean and needn't be a level. Weight in a distant band can pull a mark far out, and the centre too.", "The shares of the highest filled and the lowest empty state are means over any states that are degenerate with them. Those within 0.3 eV can differ, since a flatter band nearby can outweigh that state.", "The rest of the states lies in shells that aren't named, such as most elements' outer s, or in no orbital, as between the atoms.", "The remaining notes are on the crystal's structure and ground state.", "The gap in r²SCAN is typically 20 to 30% too narrow, by our tests."], "values": {"filled_shells": {"Ge 4s": {"electrons_per_atom": 0.5, "centre_eV": -7.05, "lower_mark_eV": -8.3, "upper_mark_eV": -4.3}, "Ge 4p": {"electrons_per_atom": 0.9, "centre_eV": -3.6, "lower_mark_eV": -5.8, "upper_mark_eV": -1.4}, "O 2p": {"electrons_per_atom": 5.0, "centre_eV": -1.79, "lower_mark_eV": -5.7, "upper_mark_eV": -0.2}}, "shares_within_0.3_eV_of_the_valence_band_top_percent": {"O 2p": 98, "the rest": 1}, "shares_within_0.3_eV_of_the_conduction_band_bottom_percent": {"Ge 4s": 56, "O 2p": 20, "Ge 4p": 3, "the rest": 21}, "shares_of_the_highest_filled_state_percent": {"O 2p": 98, "the rest": 1}, "shares_of_the_lowest_empty_state_percent": {"Ge 4s": 59, "O 2p": 19, "the rest": 22}}, "structure": {"cell": {"a": 5.147, "b": 7.116, "c": 5.051}, "sites": [["Ge", "4a", 0.0668, 0.1247, 0], ["O", "4a", 0.0287, 0.08, 0.3379], ["O", "4a", 0.1111, 0.674, 0.4196]], "relaxed_in": "r²SCAN", "starting_structure": "a calculated one from the Alexandria database"}, "ground_state": {"method": "r²SCAN", "program": "our DFT code", "energy_above_hull_meV_per_atom": 73, "magnetic_order": "none"}, "notes_on_the_results": {"notes": ["The remaining notes are on the crystal's structure and ground state.", "The crystal lies 73 meV per atom above another structure of this formula, one from the Materials Project in space group P4_2/mnm."]}, "run_times": {"this_property": ["Our DFT code, r²SCAN single point with density of states (12 atoms, 100 k-points, 968-point k-mesh for the density of states): 25 s on 16 vCPUs (AMD EPYC)."]}}